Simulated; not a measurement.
{"formula": "RbKF2", "space_group": "R-3m", "property": "effective masses", "method": {"name": "r²SCAN without spin–orbit coupling or phonons, as the bare bands' conductivity masses, averaged over each edge's carriers at 300 K", "program": "The DFT code and BoltzTraP2 26.3.1", "known_error": "We have no test on bands as narrow as its holes', whose masses depend strongly on the functional, and whose real carriers often hop as small polarons, while in our tests the electrons' masses of 12 semiconductors were 8% off HSE06's."}, "notes": ["A carrier's mass is the harmonic mean over directions.", "The distance to the next band is the least at one k-point, among the states within 0.1 eV of the edge.", "Coordinates of k are in the reciprocal axes of the conventional cell.", "The remaining notes are on the crystal's structure and ground state.", "The gap of a halide in r²SCAN is typically 25 to 35% too narrow, by our tests."], "structure": {"cell": {"a": 3.867, "c": 19.02}, "sites": [["Rb", "3a", 0, 0, 0], ["K", "3b", 0, 0, 0.5], ["F", "6c", 0, 0, 0.2451]], "relaxed_in": "r²SCAN", "starting_structure": "a calculated one from the Alexandria database"}, "values": {"electron_mass_mₑ": 0.51, "electron_masses_by_direction_mₑ": {"in the ab plane": 0.51, "along c": 0.53}, "electron_density_of_states_mass_mₑ": 0.51, "effective_density_of_conduction_states_at_300_K_per_cm3": 9.1e+18, "conduction_bottom_at": "Γ", "distance_to_the_next_conduction_band_eV": 2.33, "hole_mass_mₑ": 7.2, "hole_masses_by_direction_mₑ": {"in the ab plane": 7.1, "along c": 7.6}, "hole_density_of_states_mass_mₑ": 41, "effective_density_of_valence_states_at_300_K_per_cm3": 6.6e+21, "valence_top_at": "zone-boundary point k = (0, 0.5, 1)", "distance_to_the_next_valence_band_eV": 0.0}, "ground_state": {"method": "r²SCAN", "program": "dft", "energy_above_hull_meV_per_atom": 5, "magnetic_order": "none"}, "notes_on_the_results": {"notes": ["The valence band comes within 0.02 eV of its top at Γ too."]}, "run_times": {"this_property": ["r²SCAN single point with band energies, 5 runs (4 atoms, 108 k-points): from 6 s (bands at 88 k-points) to 9 s (bands at 320 k-points) on 4 vCPUs (Intel Xeon), summing to 39 s.", "BoltzTraP2, band interpolation and Boltzmann transport (4 atoms, 7 bands, 608 irreducible k-points): 13 s on 4 vCPUs (AMD EPYC).", "Together these used 3.5 vCPU-minutes."]}}